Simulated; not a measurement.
{"formula": "K2Pb(SO4)2", "space_group": "R-3m", "property": "phonon spectrum", "method": {"name": "harmonic phonons by finite displacements in r²SCAN", "program": "The DFT code for the forces and phonopy 4.13 for the interpolation, with our own scripts for the force constants and sums", "known_error": "In our tests of r²SCAN on insulators without moments, the highest optical frequency at Γ, without any longitudinal shift, was typically 1.3% from the measured one (91 crystals) and the entropy at 298 K 1.2% (62), with nine in ten within about 6 and 4%, but one soft polar mode was 30% too low."}, "notes": ["The force constants are from frozen waves at 4 distinct wavevectors, on a superlattice that is at least 10 Å across.", "The LO–TO splitting is from Born charges and ε∞ found by perturbation theory with r²SCAN.", "The optical frequencies at Γ are without the shift of the longitudinal modes.", "The sums over the modes are given whether or not the crystal survives to each temperature, and leave out anharmonicity and thermal expansion.", "An instability between the calculated wavevectors could be missed, as could a weak one to a uniform strain.", "The Debye temperature is that of a Debye spectrum with the same mean frequency, and can lie far from the usual one, which rests on the sound waves.", "The dispersion's lines are in the reciprocal axes of the conventional cell, and run from Γ up to the wave that doubles the primitive cell. A point with * is interpolated, which is least sure for the lowest branches, and can make a real mode imaginary. At ζ = 0 the longitudinal modes have their shift for that direction.", "Wavevectors q are in the reciprocal axes of the conventional cell.", "The vibrations are calculated without spin–orbit coupling, which can shift them with such heavy atoms.", "The remaining notes are on the crystal's structure and ground state.", "The gap in r²SCAN is typically 20 to 30% too narrow, by our tests.", "With spin–orbit coupling a gap in r²SCAN is usually too narrow, so it needn't be nearer the real one than the gap without."], "caution": "Some of these results are doubtful; see the notes after them.", "values": {"has_imaginary_modes": null, "highest_frequency_cm-1": 1170, "optical_frequencies_at_gamma_cm-1": [25, 25, 109, 120, 120, 121, 121, 135, 142, 147, 147, 147, 151, 158, 158, 172, 172, 172, 438, 438, 443, 443, 596, 596, 600, 600, 605, 635, 970, 976, 1063, 1063, 1068, 1068, 1124, 1142], "highest_longitudinal_frequency_at_gamma_cm-1": 1170, "frequencies_at_zone_boundary_cm-1": {"q = (0, 0, 3/2)": [12, 12, 47, 47, 68, 87, 87, 122, 134, 134, 140, 141, 148, 148, 149, 157, 157, 174, 174, 185, 189, 432, 432, 449, 449, 594, 594, 602, 602, 630, 631, 971, 975, 1055, 1055, 1076, 1076, 1142, 1170], "q = (1/2, 0, 1/2)": [25, 50, 56, 69, 96, 101, 105, 122, 122, 125, 126, 134, 142, 149, 157, 157, 159, 167, 169, 186, 201, 433, 434, 447, 468, 596, 600, 601, 605, 616, 624, 971, 972, 1055, 1071, 1076, 1118, 1134, 1162], "q = (0, 1/2, 1)": [27, 54, 56, 63, 96, 101, 107, 118, 122, 123, 129, 138, 140, 152, 155, 157, 159, 163, 175, 181, 203, 440, 441, 441, 461, 595, 602, 602, 608, 608, 627, 972, 972, 1064, 1066, 1092, 1122, 1135, 1139]}, "dispersion_cm-1": {"(ζ, 0, 0)": {"ζ = 0": [0, 0, 0, 25, 61, 109, 120, 120, 121, 122, 135, 142, 147, 147, 147, 151, 158, 172, 172, 172, 227, 438, 443, 443, 443, 596, 601, 601, 605, 609, 635, 970, 976, 1063, 1068, 1068, 1124, 1142, 1163], "ζ = 3/4*": [21, 42, 55, 59, 75, 95, 104, 120, 128, 131, 137, 141, 143, 144, 151, 159, 159, 161, 175, 177, 208, 432, 441, 450, 451, 593, 595, 602, 603, 622, 629, 970, 974, 1056, 1074, 1076, 1106, 1137, 1159], "ζ = 3/2": [27, 54, 56, 63, 96, 101, 107, 118, 122, 123, 129, 138, 140, 152, 155, 157, 159, 163, 175, 181, 203, 440, 441, 441, 461, 595, 602, 602, 608, 608, 627, 972, 972, 1064, 1066, 1092, 1122, 1135, 1139]}, "(ζ, ζ, 0)": {"ζ = 0": [0, 0, 0, 25, 61, 109, 120, 120, 121, 122, 135, 142, 147, 147, 147, 151, 158, 172, 172, 172, 227, 438, 443, 443, 443, 596, 601, 601, 605, 609, 635, 970, 976, 1063, 1068, 1068, 1124, 1142, 1163], "ζ = 1/3*": [37, 39, 53, 89, 95, 102, 107, 115, 117, 125, 126, 144, 144, 158, 158, 160, 162, 167, 173, 177, 188, 430, 443, 445, 465, 592, 599, 608, 609, 610, 624, 970, 971, 1066, 1070, 1085, 1129, 1129, 1139], "ζ = 1/2": [27, 54, 56, 63, 96, 101, 107, 118, 122, 123, 129, 138, 140, 152, 155, 157, 159, 163, 175, 181, 203, 440, 441, 441, 461, 595, 602, 602, 608, 608, 627, 972, 972, 1064, 1066, 1092, 1122, 1135, 1139]}, "(0, 0, ζ)": {"ζ = 0": [0, 0, 0, 25, 25, 120, 120, 121, 121, 123, 135, 142, 147, 147, 147, 158, 158, 172, 172, 172, 216, 438, 438, 443, 443, 596, 596, 601, 601, 625, 635, 971, 976, 1063, 1063, 1068, 1068, 1142, 1170], "ζ = 3/4*": [17, 17, 32, 32, 47, 100, 100, 117, 133, 133, 141, 146, 147, 147, 148, 157, 157, 171, 173, 173, 207, 435, 435, 447, 447, 595, 595, 601, 601, 626, 635, 971, 975, 1058, 1058, 1073, 1073, 1142, 1170], "ζ = 3/2": [12, 12, 47, 47, 68, 87, 87, 122, 134, 134, 140, 141, 148, 148, 149, 157, 157, 174, 174, 185, 189, 432, 432, 449, 449, 594, 594, 602, 602, 630, 631, 971, 975, 1055, 1055, 1076, 1076, 1142, 1170]}}, "density_of_states": {"bin_width_cm-1": 100, "percent_of_modes": [14, 38, 2, 0, 10, 5, 11, 0, 0, 5, 8, 7]}, "mean_frequency_cm-1": 425, "mean_frequency_by_element_cm-1": {"K": 135, "Pb": 57, "S": 668, "O": 483}, "debye_temperature_of_the_mean_frequency_K": 816, "widest_gap_cm-1": 335, "branch_groups": [{"branches": 21, "range_cm-1": [0, 227], "kinetic_energy_percent": {"O": 48, "K": 29, "Pb": 14}}, {"branches": 4, "range_cm-1": [430, 468], "kinetic_energy_percent": {"O": 100}}, {"branches": 6, "range_cm-1": [590, 635], "kinetic_energy_percent": {"O": 78, "S": 21}}, {"branches": 2, "range_cm-1": [970, 976], "kinetic_energy_percent": {"O": 99}}, {"branches": 6, "range_cm-1": [1055, 1170], "kinetic_energy_percent": {"O": 55, "S": 45}}], "zero_point_energy_meV_per_atom": 79.1, "vibrational_free_energy_meV_per_atom": {"50 K": 78, "100 K": 75, "200 K": 61, "298 K": 40, "600 K": -59, "1000 K": -242}, "vibrational_entropy_J_per_K_mol_atoms": {"50 K": 3.4, "100 K": 9.0, "200 K": 17.7, "298 K": 24.1, "600 K": 38.0, "1000 K": 49.7}, "isochoric_heat_capacity_J_per_K_mol_atoms": {"50 K": 5.6, "100 K": 10.4, "200 K": 14.7, "298 K": 17.5, "600 K": 21.9, "1000 K": 23.7}, "isochoric_specific_heat_at_298_K_J_per_g_K": 0.477, "mean_on_site_force_constant_N_per_m": {"K": 45, "Pb": 68, "S": 1192, "O": 339}, "rms_displacement_along_one_axis_at_298_K_Å": null, "rms_displacement_along_one_axis_at_0_K_Å": null, "rms_displacement_by_axis_at_298_K_Å": null}, "structure": {"cell": {"a": 5.495, "c": 20.831}, "sites": [["K", "6c", 0, 0, 0.2019], ["Pb", "3a", 0, 0, 0], ["S", "6c", 0, 0, 0.4022], ["O", "6c", 0, 0, 0.3315], ["O", "18h", 0.1471, 0.8529, 0.5734]], "relaxed_in": "r²SCAN", "starting_structure": "a measured one from the Crystallography Open Database"}, "ground_state": {"method": "r²SCAN", "program": "dft", "energy_above_hull_meV_per_atom": 0, "magnetic_order": "none"}, "notes_on_the_results": {"notes": ["The zone's boundary is listed only where a wave doubles the cell. The softest mode there has 78% of its kinetic energy on Pb and 22% on O, and moves the atoms mostly perpendicular to c.", "A mode at Γ or on the zone's boundary is too soft, beside the calculation's noise, to be sure of its frequency or that it's real, so the displacements are unsettled and may be far off, and the sums at 50 to 200 K are less sure than the rest.", "The remaining notes are on the crystal's structure and ground state.", "Learned potentials relaxed some other structures of this formula and put them higher, and DFT didn't calculate them, so one may still be lower."]}, "run_times": {"this_property": ["r²SCAN single point, 13 runs (13 atoms, 128 k-points): 11 to 35 s each on 4 vCPUs (AMD EPYC), summing to 5.6 min.", "r²SCAN single point, 32 runs (26 atoms, 64 k-points): 11 to 32 s each on 16 vCPUs, summing to 9.1 min.", "r²SCAN DFPT permittivity and Born charges with their ground state (13 atoms, 108 k-points, further k-points of its own for the field's response): 16 s on 16 vCPUs (AMD EPYC).", "phonopy, phonon spectrum and thermal properties from given force constants (13 atoms): 4 s on 4 vCPUs (AMD EPYC).", "phonopy, phonon density of states from given force constants (13 atoms): 3 s on 4 vCPUs (AMD EPYC).", "phonopy, phonon dispersion from given force constants (13 atoms): 2 s on 4 vCPUs (AMD EPYC).", "Together these used 2.9 vCPU-hours."]}}